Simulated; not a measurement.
{"formula": "AcRhBr", "space_group": "R-3m", "property": "relaxed structure and formation energy", "method": {"name": "r²SCAN+rVV10", "program": "dft", "known_error": "On layered crystals in our tests, it missed measured formation enthalpies by 0.08 eV per atom and volumes by 1.9% on average."}, "notes": ["The values with spin–orbit coupling rest on a further run, with no atom moved. All the others leave it out.", "The hull is built from a list of measured and predicted phases of these elements, in the same method. Most of those were relaxed by a learned potential and then loosely by DFT, which in a few left the potential's cell as it was.", "In our tests the cohesive energies of 22 transition metals missed by 0.4 eV per atom on average, and a compound carries its elements' errors in proportion.", "The states at the Fermi level are averaged over about 0.1 eV.", "The formation energy is relative to fcc Rh, fcc Ac and solid Br₂.", "Our list of phases has no other structure of this formula, so none was compared.", "Actinium has no stable isotope, so this crystal is radioactive."], "values": {"formation_energy_eV_per_atom": -1.399, "energy_above_hull_meV_per_atom": 25, "cohesive_energy_eV_per_atom": 5.11, "band_gap_eV": 0.0, "states_at_fermi_level_per_eV_per_atom": 0.22, "unenhanced_sommerfeld_coefficient_mJ_per_K2_per_mol_of_atoms": 0.51, "density_g_per_cm3": 7.49, "volume_Å3_per_atom": 30.31, "magnetic_order": "none", "formation_energy_with_spin_orbit_eV_per_atom": -1.398, "band_gap_with_spin_orbit_eV": 0.0, "states_at_fermi_level_with_spin_orbit_per_eV_per_atom": 0.23, "dimensions_of_bonding": 2, "is_polar": false, "nearest_neighbours_Å": {"Rh–Rh": 2.55, "Rh–Ac": 3.19, "Ac–Br": 3.21}, "neighbours": {"Rh": "3 Rh at 2.55 Å and 6 Ac (3 at 3.19 and 3 at 3.25 Å)", "Ac": "6 Rh (3 at 3.19 and 3 at 3.25 Å), 3 Br at 3.21 Å and 1 Ac at 3.92 Å", "Br": "3 Ac at 3.21 Å [BrAc₃ trigonal pyramid]"}, "lowest_mixture_of_other_formulas": [{"formula": "AcBr3", "space_group": "P6_3/m", "share_of_atoms": 0.444, "formation_energy_eV_per_atom": -2.394, "structure_is_from": "the Materials Project"}, {"formula": "AcRh2", "space_group": "Fd-3m", "share_of_atoms": 0.333, "formation_energy_eV_per_atom": -0.602, "structure_is_by_analogy": true}, {"formula": "AcRh", "space_group": "P6_3/mmc", "share_of_atoms": 0.222, "formation_energy_eV_per_atom": -0.72, "structure_is_by_analogy": true}], "energy_above_that_mixture_meV_per_atom": 25}, "structure": {"cell": {"a": 4.416, "c": 32.294}, "sites": [["Rh", "6c", 0, 0, 0.1652], ["Ac", "6c", 0, 0, 0.4393], ["Br", "6c", 0, 0, 0.288]], "relaxed_in": "r²SCAN+rVV10", "before_relaxation": {"source": "a calculated one from the Alexandria database", "space_group": "R-3m", "cell": {"a": 4.463, "c": 33.824}, "sites": [["Rh", "6c", 0, 0, 0.1654], ["Ac", "6c", 0, 0, 0.4418], ["Br", "6c", 0, 0, 0.2828]]}}, "notes_on_the_results": {"notes": ["DFT reaches this structure both by itself and after a learned potential has taken the relaxation's first steps. No distortion of lower symmetry was looked for, except any that an order of spins or orbitals brings, so the crystal may be unstable against one.", "Through its 3 Br, Ac shares corners with 6 Ac (Ac–Br–Ac 87°). That count leaves out Rh.", "The strongest bonds, judged by their lengths, form layers, and the shortest contact between those is Br–Br at 3.88 Å.", "The relaxed crystal is itself among the listed phases, one from Alexandria.", "No lower state came from starting with parallel or opposed spins.", "It has no gap, as the valence and conduction bands overlap, by at least 0.39 eV.", "With spin–orbit coupling it has no gap, as the valence and conduction bands overlap by at least 0.40 eV. Without it there is none, as they overlap by at least 0.39 eV. The two overlaps come from different k-points, so a change in them needn't all be the coupling's."]}, "run_times": {"relaxation_and_ground_state": ["The learned potential PET-MAD, first guess at the structure, which DFT may not use (6 atoms): 8 s on 4 vCPUs (AMD EPYC).", "r²SCAN+rVV10 single point, 7 runs (6 atoms): from 19 s (242 k-points, light settings) to 95 s (242 k-points, spin-polarised, light settings) on 4 vCPUs (Intel Xeon), summing to 6.7 min.", "r²SCAN+rVV10 single point, 3 runs (12 atoms, spin-polarised, light settings): from 38 s (121 k-points) to 64 s (128 k-points) on 16 vCPUs (Intel Xeon), summing to 2.4 min.", "r²SCAN+rVV10 relaxation, 2 runs (6 atoms): 52 s (578 k-points, 4 steps) and 2.3 min (338 k-points, 12 steps) on 16 vCPUs (Intel Xeon).", "r²SCAN+rVV10 relaxation, 2 runs (6 atoms, 100 k-points): 74 s (5 steps) and 2.5 min (6 steps) on 4 vCPUs (Intel Xeon).", "r²SCAN+rVV10 single point with band energies, 2 runs (6 atoms, 338 k-points): 21 s (bands at 144 k-points) and 59 s (bands at 526 k-points) on 16 vCPUs (Intel Xeon).", "r²SCAN+rVV10 single point with band energies, 2 runs (6 atoms, 338 k-points): 34 s (bands at 7 k-points) and 37 s (bands at 25 k-points) on 4 vCPUs (Intel Xeon).", "r²SCAN+rVV10 single point with density of states (6 atoms, 121 k-points, 968-point k-mesh for the density of states): 39 s on 4 vCPUs (Intel Xeon).", "r²SCAN+rVV10+SOC single point with density of states (6 atoms, 121 k-points, 968-point k-mesh for the density of states): 1.7 min on 16 vCPUs (Intel Xeon).", "r²SCAN+rVV10+SOC single point with band energies (6 atoms, 121 k-points, bands at 9 k-points): 58 s on 16 vCPUs (Intel Xeon).", "Together these used 3.4 vCPU-hours."]}}